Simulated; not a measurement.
{"formula": "Ag3ZrCl2F6", "space_group": "C2/m", "property": "magnetocrystalline anisotropy and orbital moments", "method": {"name": "r²SCAN with spin–orbit coupling, by second variation with a local stand-in for r²SCAN's exchange–correlation kernel in the spins' response", "program": "dft", "known_error": "On 20 ferromagnetic metals in our tests, given their measured structures and orders, it had the measured easy direction for 15 and the anisotropy constant within a factor of two for 10, but another order can reverse its sign."}, "notes": ["These values belong to the calculated collinear order, which may well not be the real one, and another order would have others.", "The finest k-mesh has 1,512 points, with 121 empty bands and a smearing of 0.1 eV.", "An element's sites are numbered as they come in the structure.", "The remaining notes are on the crystal's structure and ground state.", "Without a U, r²SCAN can turn an insulating oxide or halide with moments into a metal.", "r²SCAN can give a metal moments that are too large, or that the real one lacks, and can choose the wrong order."], "caution": "The crystal's structure or ground state is in some doubt; see the notes after the results.", "structure": {"cell": {"a": 12.997, "b": 6.776, "c": 4.764, "beta": 88.1}, "sites": [["Ag", "2a", 0, 0, 0], ["Ag", "4f", 0.25, 0.25, 0.5], ["Zr", "2d", 0, 0.5, 0.5], ["Cl", "4i", 0.1767, 0, 0.1855], ["F", "4i", 0.3646, 0, 0.7189], ["F", "8j", 0.0616, 0.2839, 0.7344]], "relaxed_in": "r²SCAN", "starting_structure": "a calculated one from the Alexandria database"}, "values": {"anisotropy_constant_MJ_per_m3": null}, "ground_state": {"method": "r²SCAN", "program": "dft", "energy_above_hull_meV_per_atom": 51, "magnetic_order": "ferromagnetic", "kind_of_order_is_decided_in_this_method": false}, "notes_on_the_results": {"notes": ["None of the figures below is given as a value, since it is an oxide or a halide that comes out as a metal, which is often false and then spoils the anisotropy.", "Spin–orbit coupling is added to the collinear state by second variation. In r²SCAN the spin moments within atomic spheres are Ag1 0.27, Ag2 0.15, Cl 0.11 μB. The net spin moment gives μ₀M = 0.05 T.", "The easiest direction comes out as [0.52 0 1]. Spins along b cost 0.128 meV per magnetic atom more, and along [−0.26 0 1], the hardest, 0.458. The barrier between the first two is K = 0.294 MJ/m³, to within about 0.048 from the k-points and their smearing.", "Orbital moments within atomic spheres, in second variation, with the spins along [0.52 0 1] and then along b, and positive where parallel to the atom's spin: Ag1 0.014 and 0.074; Ag2 0.022 and 0.029; Cl 0.000 and −0.010 μB.", "The remaining notes are on the crystal's structure and ground state.", "The magnetic order is undecided, since the lowest states are too close to rank with confidence.", "The ground state's Fermi level lies about 0.4 eV below a gap of about 2.8 eV, with 1 hole between them for every 12 atoms."]}, "run_times": {"this_property": ["r²SCAN single point with force-theorem magnetic anisotropy, 2 runs (12 atoms, 189 k-points, spin-polarised): 90 s and 11 min (1,512-point k-mesh for the non-self-consistent bands) on 16 vCPUs (Intel Xeon).", "pymatgen, Ewald sums of magnetic dipoles: 2 s on 4 vCPUs (AMD EPYC).", "Together these used 3.4 vCPU-hours."]}}